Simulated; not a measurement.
{"material": "A free film of monoclinic (P2₁/c) ZrO2 with (110) faces, 10 layers of cations thick, at its crystal's own lattice, bare", "series": ["A free film of monoclinic (P2₁/c) ZrO2 with (110) faces, at its crystal's own lattice, bare. What changes is the thickness.", "A free film of a compound in the phase monoclinic (P2₁/c) with (110) faces, 10 layers of cations thick, at its crystal's own lattice, bare. What changes is the compound.", "A free film of ZrO2 with faces that come from the fluorite cube's {110}, 10 layers of cations thick, at its crystal's own lattice, bare. What changes is the phase and its face."], "method": "Plane-wave PAW DFT in VASP 6.6.1, with static nuclei and a 600 eV cutoff, on a neutral periodic film of Zr20O40 with 14 Å of vacuum and a dipole correction. It was cut from the crystal's r²SCAN+rVV10 structure (indexed on a cell of 5.130, 5.234 and 5.291 Å at 90.0°, 99.1° and 90.0°), with a face of 5.291 × 7.328 Å at 96.4°. Energies are on a 2×1 k-mesh that is shifted off Γ. Levels are on a 2×2 one with Γ, which can miss a band's edge, and so are HSE06's energies, as differences from r²SCAN+rVV10's. One-shot HSE06 is HSE06's energy and levels on r²SCAN+rVV10's orbitals, without self-consistency. There is no vibrational energy, substrate or electrode. The learned potential PET-MAD, with an electrostatic term of ours, relaxed 242 arrangements of a face on 1 cut between the layers of cations, with the inside held, and then 10 whole films. It also relaxed 1 start made from the forms that like films take at another thickness or strain, in a smaller cell or in a like compound. With steps from PET-MAD, r²SCAN+rVV10 relaxed 1 structure. No larger cell was searched, and no other phase unless this film or a like one fell into it. Every atom was free, with no symmetry. The other functionals' values are single points on that structure and on its crystal's. By our own marks, a film keeps its phase if at most a twentieth of its middle layers' bonds break, as few are new, and as vectors they lie within 0.42 Å of the crystal's on average. A bond that moves by over 1.2 Å counts as broken.", "known_errors": ["r²SCAN+rVV10's bare surface energies, as means over Wulff shapes, against 17 measured on oxides, nearly all by calorimetry on powders: 28% off on average (our mark is 25%), and 7 are too large in size; the changes between them are 79% off (mark 50%), and 37 of 49 go the right way. This missed our marks. The measurements disagree too: monoclinic ZrO2 has 3.45 J/m² by its heat of solution (Radha et al., 2009), and 1.93 by that of adsorbing water (Drazin and Castro, 2015).", "r²SCAN+rVV10's shifts of the outer atoms, against 18 from diffraction on TiO2, Al2O3, MgO and ZnO: 64% off on average (our mark is 40%), and 12 are too large in size; 16 of 18 have the right sign. This missed our marks.", "The crystals' ionisation energies in HSE06, one-shot or self-consistent, against 9 from photoemission on oxides and GaN: 7% off on average (our mark is 10%), and 3 are too large in size; the changes between them are 71% off (mark 50%), and 24 of 27 go the right way. This missed our marks.", "A search with twice the effort, from another seed, found a lower form, by over 0.02 J/m², in 0 of 40 bare films that keep their phase. The largest gain was 0.00 J/m², or 0% of their mean surface energy.", "The records give the forms so found, but a film with no such start may have missed as much.", "In PBEsol, Quantum ESPRESSO's energies for each area differ from VASP's by 1.1% on average, in 82 of our bare films.", "On average over the 319 of our bare ZrO2 films that had both, one-shot HSE06 differs from self-consistent HSE06 by 0.2% in the energy for each area, +0.05 eV (+0.6%) in the ionisation energy and +0.12 eV (+2.4%) in the gap."], "thickness_at_the_crystal's_density_nm": 1.82, "r²SCAN+rVV10_phase": "Of the 84 bonds that its middle has as cut, it has broken 0, and it has made 0 new. As vectors they lie 0.06 Å from the crystal's. The coordination there is 6.7. So it keeps its phase.", "energies": {"about": "The film's energy over that of its crystal, for the area of its two faces, so it's their mean.", "surface_energy_J_per_m2": {"r²SCAN+rVV10": 1.716, "r²SCAN": 1.495, "PBEsol": 1.375, "LDA": 1.566, "one-shot HSE06": 1.375, "spread_as_percent_of_the_main_value": 20}, "the_compound's_usual_phase": "monoclinic (P2₁/c)", "the_film's_energy_over_that_phase's_crystal_meV_per_cation": {"r²SCAN+rVV10": 412.8, "r²SCAN": 359.6, "PBEsol": 330.7, "LDA": 376.6, "one-shot HSE06": 330.7}}, "r²SCAN+rVV10_stress": {"about": "The film's stress beyond its crystal's, as the mean of its two faces. It's positive where a face would shrink, and x is along the cell's first axis.", "surface_stress_N_per_m": {"xx": -2.64, "yy": 1.56, "xy": 0.24}}, "levels_eV": {"the_top's_vacuum_over_the_bottom's": {"r²SCAN+rVV10": 0.0, "r²SCAN": 0.0, "PBEsol": 0.0, "LDA": 0.0}, "about_the_edges": "Against the vacuum beside each face. The film's own edges are its last filled and first empty levels, wherever in the film they lie. The crystal's edges are those of the bulk, placed by the mean potential at the middle layers' cations, so they leave out surface states and confinement.", "the_film's_own_edges": {"r²SCAN+rVV10": {"top": {"ionisation_energy": 6.04, "electron_affinity": 1.86}, "bottom": {"ionisation_energy": 6.04, "electron_affinity": 1.86}, "gap": 4.19}, "one-shot HSE06": {"top": {"ionisation_energy": 6.79, "electron_affinity": 1.46}, "bottom": {"ionisation_energy": 6.79, "electron_affinity": 1.46}, "gap": 5.33}}, "the_crystal's_edges": {"r²SCAN+rVV10": {"top": {"ionisation_energy": 6.1, "electron_affinity": 1.96}, "bottom": {"ionisation_energy": 6.1, "electron_affinity": 1.96}, "gap": 4.15}, "one-shot HSE06": {"top": {"ionisation_energy": 6.83, "electron_affinity": 1.52}, "bottom": {"ionisation_energy": 6.83, "electron_affinity": 1.52}, "gap": 5.31}}}, "r²SCAN+rVV10_structure": {"about": "Coordinations are Hoppe's effective ones, with their weighted bond lengths. An anion's charge is Bader's, with its hydrogens'. A face's anions are those down to 1.2 Å under its outer layer of cations.", "space_group_within_0.05_A": "P-1", "its_cut_leaves_two_like_faces": true, "the_crystal": {"coordination": 6.7, "bond_A": 2.143, "bader_charge_e": 2.67, "anions": ["4 O on 3 cations at 2.10 Å, -1.31 e", "4 O on 4 cations at 2.21 Å, -1.36 e"]}, "layers_of_cations_from_the_top": {"coordination": [5.3, 6.5, 6.7, 6.7, 6.7, 6.7, 6.7, 6.7, 6.5, 5.3], "bond_A": [2.079, 2.137, 2.134, 2.14, 2.141, 2.141, 2.14, 2.134, 2.137, 2.079], "bader_charge_e": [2.59, 2.65, 2.67, 2.67, 2.67, 2.67, 2.67, 2.67, 2.65, 2.59]}, "spacings_between_them_A": [1.272, 2.273, 1.449, 2.162, 1.489, 2.162, 1.449, 2.273, 1.272], "their_changes_from_the_crystal's_percent": [-16.3, 7.2, -4.7, 2.0, -2.0, 2.0, -4.7, 7.2, -16.3], "each_face's_anions_and_any_foreign_ones_inside": {"top": ["1 O on 2 cations at 1.99 Å, -1.25 e", "4 O on 3 cations at 2.12 Å, -1.32 e"], "bottom": ["1 O on 2 cations at 1.99 Å, -1.25 e", "4 O on 3 cations at 2.12 Å, -1.32 e"]}, "cell_A": [[5.291, 0.0, 0.0], [-0.814, 7.283, 0.0], [0.0, 0.0, 30.7]], "fractional_positions": {"O": "0.2980 0.0000 0.7713; 0.8241 0.0132 0.7696; 0.4186 0.4110 0.7668; 0.9404 0.4942 0.7604; 0.6904 0.7381 0.7225; 0.2021 0.7981 0.7055; 0.8238 0.2260 0.7032; 0.3176 0.2138 0.6994; 0.4021 0.5168 0.6557; 0.9054 0.5294 0.6529; 0.5357 0.9270 0.6504; 0.0487 0.0068 0.6312; 0.7552 0.2469 0.6070; 0.2685 0.3357 0.5868; 0.9087 0.7285 0.5833; 0.4100 0.7347 0.5819; 0.4810 0.0347 0.5368; 0.9831 0.0441 0.5349; 0.6251 0.4345 0.5318; 0.1390 0.5252 0.5109; 0.8332 0.7620 0.4891; 0.3471 0.8529 0.4682; 0.9893 0.2431 0.4651; 0.4915 0.2526 0.4632; 0.5624 0.5526 0.4181; 0.0637 0.5588 0.4166; 0.7039 0.9516 0.4132; 0.2172 0.0404 0.3930; 0.9236 0.2805 0.3688; 0.4367 0.3604 0.3496; 0.0670 0.7581 0.3471; 0.5703 0.7707 0.3443; 0.6547 0.0737 0.3005; 0.1485 0.0616 0.2968; 0.7703 0.4895 0.2945; 0.2820 0.5495 0.2775; 0.0320 0.7934 0.2396; 0.5539 0.8766 0.2331; 0.1484 0.2744 0.2304; 0.6745 0.2876 0.2287", "Zr": "0.0111 0.7808 0.7594; 0.1009 0.2408 0.7552; 0.5453 0.9882 0.7185; 0.6195 0.4576 0.7133; 0.0933 0.2862 0.6451; 0.1831 0.7565 0.6387; 0.6317 0.4983 0.5977; 0.7121 0.9714 0.5917; 0.1765 0.7997 0.5273; 0.2623 0.2727 0.5212; 0.7104 0.0144 0.4788; 0.7959 0.4875 0.4727; 0.2605 0.3158 0.4083; 0.3408 0.7891 0.4023; 0.7896 0.5310 0.3613; 0.8789 0.0013 0.3549; 0.3531 0.8301 0.2867; 0.4271 0.2995 0.2815; 0.8715 0.0469 0.2447; 0.9615 0.5068 0.2406"}}, "run_times": ["a crystal's r²SCAN+rVV10 relaxation in VASP, with steps from PET-MAD (12 atoms): 274 s on 16 vCPUs (AMD EPYC).", "a search of the faces with the learned potential PET-MAD, 2 runs (60 atoms): 117 to 245 s each on 16 vCPUs (AMD EPYC, Intel Xeon).", "a film's r²SCAN+rVV10 relaxation in VASP, with steps from PET-MAD (60 atoms): 636 s on 16 vCPUs (AMD EPYC).", "relaxations with the learned potential PET-MAD (60 atoms): 27 s on 8 vCPUs (AMD EPYC).", "a film's single points in VASP, in r²SCAN+rVV10, r²SCAN, PBEsol and the LDA, with Bader's charges by critic2 (60 atoms): 910 s on 16 vCPUs (AMD EPYC).", "a film's one-shot HSE06 single point in VASP, after one in r²SCAN+rVV10 (60 atoms): 1,095 s on 16 vCPUs (AMD EPYC).", "a crystal's single points in VASP, in r²SCAN+rVV10, r²SCAN, PBEsol and the LDA, with Bader's charges by critic2 (12 atoms): 163 s on 8 vCPUs (Intel Xeon).", "a crystal's one-shot HSE06 single point in VASP, after one in r²SCAN+rVV10, 2 runs (12 atoms): 160 to 197 s each on 8 vCPUs (AMD EPYC, Intel Xeon).", "a crystal's single points in VASP, in r²SCAN+rVV10, r²SCAN, PBEsol and the LDA, with Bader's charges by critic2 (12 atoms): 179 s on 16 vCPUs (AMD EPYC)."]}